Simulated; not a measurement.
{"formula": "Na2CaHgF6", "space_group": "R3", "property": "refractive index and optical absorption", "method": {"name": "r²SCAN by independent particles, moved to HSE06's gap, without excitons, local fields, phonons or spin–orbit coupling", "program": "dft", "known_error": "In our tests on 54 crystals with direct gaps over 1.2 eV, it missed the refractive index measured below the gap by 3% on average, while Abbe numbers were about a quarter too high, and absorption near the edge was often only half the measured."}, "notes": ["If p, d or f levels of Hg form a band edge, spin–orbit coupling mixes them, which can brighten a weak or forbidden transition, though not one that parity forbids, and can shrink the spread between polarisations.", "The onsets rest on HSE06's gap, which is too narrow in such halides, and leave out excitons, which lower a real edge and so take back part of that error. In our tests on five, that gap lay from 1.5 eV under the measured edge of absorption to 0.3 above it.", "Coordinates of k are in the reciprocal axes of the conventional cell.", "The remaining notes are on the crystal's structure and ground state.", "The gap of a halide in r²SCAN is typically 25 to 35% too narrow, by our tests.", "With spin–orbit coupling a gap in r²SCAN is usually too narrow, so it needn't be nearer the real one than the gap without."], "caution": "Some of these results are doubtful; see the notes after them.", "values": {"refractive_index_at_long_wavelengths": 1.48, "electronic_permittivity": 2.18, "refractive_index_at_589_nm": 1.49, "refractive_index_at_589_nm_by_polarisation": {"across c": 1.49, "along c": 1.48}, "birefringence_at_long_wavelengths": 0.012, "birefringence_at_589_nm": 0.013, "abbe_number": 55, "onset_of_direct_absorption_at_1_per_μm_eV": 5.48, "onset_above_band_gap_eV": 0.36, "onset_of_direct_absorption_at_10_per_μm_eV": 6.29, "direct_absorption_at_589_nm_per_μm": 0, "efficiency_of_an_ideal_solar_cell_0.5_μm_thick_by_direct_absorption_percent": 0.0}, "structure": {"cell": {"a": 5.801, "c": 15.085}, "sites": [["Na", "3a", 0, 0, 0], ["Na", "3a", 0, 0, 0.4969], ["Ca", "3a", 0, 0, 0.7095], ["Hg", "3a", 0, 0, 0.2124], ["F", "9b", 0.0376, 0.672, 0.7715], ["F", "9b", 0.0422, 0.3771, 0.2732]], "relaxed_in": "r²SCAN", "starting_structure": "a calculated one from the Alexandria database"}, "ground_state": {"method": "r²SCAN", "program": "dft", "energy_above_hull_meV_per_atom": 38, "magnetic_order": "none"}, "notes_on_the_results": {"notes": ["Every transition is moved up by 1.40 eV, which makes the least direct gap 5.24 eV, as in HSE06. The band gap in HSE06 is 5.13 eV, and without phonons nothing is absorbed between the two.", "The transition across r²SCAN's least direct gap, at a point near k = (0, 0, 0.14), is weak: its Kane energy 2|p|²/m is 0.07 eV, as a mean over polarisations (0.11 across c and 0.00 along c). The first transition at that point whose mean Kane energy is 1 eV or more lies 0.93 eV higher.", "Some polarisation reaches 1 per μm at 5.40 eV, and at 5.81 eV all of them do, a spread of 0.41 eV. By axis, it is first reached at 5.40 eV across c and 5.81 eV along c.", "Up to 12 eV, the mean ε₂, smoothed by 0.1 eV, has 5 peaks, of which the lowest in energy and the most prominent are 1.6 at 7.3 eV, 1.4 at 7.9 eV, 1.3 at 8.4 eV and 1.1 at 10.0 eV.", "Spin–orbit coupling, which is left out, narrows the least direct gap by 0.13 eV, and may move the onsets by as much."]}, "run_times": {"this_property": ["HSE06 single point with band energies (10 atoms, 50 k-points, bands at 4 k-points): 20 s on 16 vCPUs (Intel Xeon).", "r²SCAN single point with independent-particle optics (10 atoms, 5×5×5 k-mesh, 82 bands, k·p interpolation between the k-points): 49 s on 4 vCPUs (Intel Xeon).", "r²SCAN single point with independent-particle optics (10 atoms, 5×5×5 k-mesh, 1 k-point for the optics, 24 empty bands): 14 s on 4 vCPUs (Intel Xeon).", "Together these used 9.5 vCPU-minutes."]}}